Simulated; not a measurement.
{"formula": "Ba3SrAs2N", "space_group": "Immm", "property": "orbital make-up of the electronic states", "method": {"name": "r²SCAN+rVV10, with Löwdin's projections of the states", "program": "our DFT code", "known_error": "In our tests on 61 crystals, our DFT code and VASP agreed within 0.05 eV on a centre and 1 point on a share nine times in ten, but another choice of orbitals often changes a share by 10 to 60% of itself, and typically moves a centre by 0.1 eV, or by 0.3 for an early metal's d and 0.7 for a metal's p."}, "notes": ["Our DFT code projects the states on free atoms' orbitals, made orthogonal by Löwdin's method, and our own script averages over energy, so counts and shares are approximate.", "A shell's centre is the mean energy of the middle 80% of its filled states, over all its element's atoms, and its marks are the means around their 10% and 90% points. Its count includes its share of the bonds, so a formally empty shell has one too.", "What a shell has below the lowest energy that is counted, as in the 2s bands of N, O and F, is left out, so its count can be short.", "Energies are from the Fermi level, and states are counted down to −12 eV, or −17 for Ba 5p and As 4s. A shell may have gaps between its marks, so its centre is a mean and needn't be a level. Weight in a distant band can pull a mark far out, and the centre too.", "Densities of states are of both spins, and are converged to about 5%, except beside narrow peaks and in dips. Those at the Fermi level are averaged over about 0.1 eV, so beside a steep edge they take in its tail.", "The rest of the states lies in shells that aren't named, such as most elements' outer s, or in no orbital, as between the atoms. Most metals' empty p shells aren't projected on, so their neighbours' counts and shares take in part of that weight.", "The empty d shells of Ba and Sr are projected on for the shares, and not for the counts.", "The d shells of Ba and Sr are wide enough to take in part of the neighbours' states, so their weight at the Fermi level can be too high.", "These states are calculated without spin–orbit coupling, which would split Ba 5p."], "caution": "The crystal's structure or ground state is in some doubt; see the notes after the results.", "values": {"filled_shells": {"Ba 5p": {"electrons_per_atom": 5.9, "centre_eV": -12.83, "lower_mark_eV": -13.4, "upper_mark_eV": -11.6}, "As 4s": {"electrons_per_atom": 1.8, "centre_eV": -8.73, "lower_mark_eV": -9.2, "upper_mark_eV": -8.6}, "As 4p": {"electrons_per_atom": 4.8, "centre_eV": -0.68, "lower_mark_eV": -1.4, "upper_mark_eV": -0.2}, "N 2p": {"electrons_per_atom": 4.5, "centre_eV": -1.44, "lower_mark_eV": -2.2, "upper_mark_eV": -0.5}}, "states_at_the_fermi_level_per_eV_per_atom": 0.54, "mean_states_per_eV_per_atom_in_ranges_from_the_fermi_level": {"−1.5 to 0 eV": 1.26, "−0.3 to 0 eV": 0.95, "0 to 0.3 eV": 0.24, "0 to 1.5 eV": 0.098}, "shares_at_the_fermi_level_percent": {"As 4p": 63, "N 2p": 19, "Ba 5d": 10, "Sr 4d": 2, "the rest": 7}, "states_at_the_fermi_level_per_eV_per_atom_of_its_element": {"Ba 5d": 0.12, "Sr 4d": 0.064, "As 4s": 0.003, "As 4p": 1.18, "N 2p": 0.7}}, "structure": {"cell": {"a": 4.939, "b": 5.127, "c": 17.211}, "sites": [["Ba", "2a", 0, 0, 0], ["Ba", "4j", 0.5, 0, 0.172], ["Sr", "2c", 0.5, 0.5, 0], ["As", "4j", 0.5, 0, 0.366], ["N", "2b", 0, 0.5, 0.5]], "relaxed_in": "r²SCAN+rVV10", "starting_structure": "a calculated one from the Alexandria database"}, "ground_state": {"method": "r²SCAN+rVV10", "program": "our DFT code", "energy_above_hull_meV_per_atom": 70, "magnetic_order": "antiferromagnetic", "kind_of_order_is_decided_in_this_method": false}, "notes_on_the_results": {"notes": ["Within 1.5 eV of the Fermi level the density of states, per eV and atom and averaged over about 0.1 eV, is highest (1.88) at −0.90 eV. It stays above half of that from −1.18 to −0.18 eV. Unaveraged, it is under 0.002, as in a gap or a very light band, from about +0.23 to +0.73 eV.", "The remaining notes are on the crystal's structure and ground state.", "The magnetic order is undecided, since the lowest states are too close to rank with confidence. Only some starts reach its moments, and DFT often gives such a metal moments that the real one lacks, so this one's may not be real."]}, "run_times": {"this_property": ["Our DFT code, r²SCAN+rVV10 single point with density of states, 2 runs (28 atoms, 108 k-points, 500-point k-mesh for the density of states, spin-polarised): 5.7 min each on 16 vCPUs (AMD EPYC).", "Of these, the runs added for the analysis of the shells (methods run: r²SCAN+rVV10) used 91 vCPU-minutes.", "Of these, the runs added for the analysis of the Fermi level (methods run: r²SCAN+rVV10) used 91 vCPU-minutes.", "A calculation may also rest on runs that weren't added for it."]}}